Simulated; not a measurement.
{"formula": "MgSn(AsO4)2", "space_group": "C2/m", "property": "infrared spectrum", "method": {"name": "r²SCAN, from the harmonic vibrations at Γ and the Born charges", "program": "dft", "known_error": "In our tests of r²SCAN on 200 measured infrared and Raman lines of 41 crystals, half of the frequencies were within 1.6% and nine in ten within 7%, soft ones worst, but no intensity was compared with a measurement."}, "notes": ["By symmetry, the optical modes are 9Ag + 6Bg, seen in Raman spectra alone; and 7Au + 11Bu, seen in infrared spectra alone.", "Only a few kinds of bond are examined in naming a mode's motion, so it may also stretch others.", "The lines are at their harmonic, transverse frequencies. Stability away from Γ wasn't calculated. Intensities are areas, averaged over directions and for a mole of the formula as it's written. A relative one has the largest as 100, and is null where symmetry forbids the line. Brackets give the direction of the field that is absorbed. Only the main shares of the kinetic energy are given.", "The values leave out spin–orbit coupling.", "The remaining notes are on the crystal's structure and ground state.", "The gap in r²SCAN is typically 20 to 30% too narrow, by our tests."], "structure": {"cell": {"a": 8.145, "b": 5.498, "c": 6.575, "beta": 91.11}, "sites": [["Mg", "2a", 0, 0, 0], ["Sn", "2c", 0, 0, 0.5], ["As", "4i", 0.35, 0, 0.2505], ["O", "4i", 0.2416, 0, 0.0391], ["O", "4i", 0.246, 0, 0.4702], ["O", "8j", 0.0246, 0.2474, 0.7403]], "relaxed_in": "r²SCAN", "starting_structure": "a calculated one, made by putting other elements into a structure from the Materials Project or the Crystallography Open Database and relaxing it with the learned potential PET-OMat"}, "values": {"infrared_active_lines": 18, "strongest_line_cm-1": 720, "its_intensity_km_per_mol": 1760, "total_intensity_km_per_mol": 7273, "highest_polar_longitudinal_frequency_cm-1": 1004, "lines": [{"frequency_cm-1": 137, "symmetry": "Ag", "relative_intensity": null, "raman_active": true, "kinetic_energy": "As 59%, O 41%", "motion": "shifts AsO₄ groups"}, {"frequency_cm-1": 154, "symmetry": "Au (∥ b)", "relative_intensity": 7, "raman_active": false, "kinetic_energy": "O 44%, Sn 41%"}, {"frequency_cm-1": 168, "symmetry": "Au (∥ b)", "relative_intensity": 9, "raman_active": false, "kinetic_energy": "O 70%, Mg 30%", "motion": "turns AsO₄ groups"}, {"frequency_cm-1": 174, "symmetry": "Bu (⊥ b)", "relative_intensity": 4, "raman_active": false, "kinetic_energy": "O 43%, Sn 38%"}, {"frequency_cm-1": 188, "symmetry": "Bg", "relative_intensity": null, "raman_active": true, "kinetic_energy": "As 55%, O 45%", "motion": "shifts AsO₄ groups"}, {"frequency_cm-1": 188, "symmetry": "Bu (⊥ b)", "relative_intensity": 6, "raman_active": false, "kinetic_energy": "Sn 45%, As 24%, Mg 21%"}, {"frequency_cm-1": 192, "symmetry": "Au (∥ b)", "relative_intensity": 4, "raman_active": false, "kinetic_energy": "O 68%, Mg 27%"}, {"frequency_cm-1": 207, "symmetry": "Bg", "relative_intensity": null, "raman_active": true, "kinetic_energy": "O 89%", "motion": "turns AsO₄ groups"}, {"frequency_cm-1": 213, "symmetry": "Ag", "relative_intensity": null, "raman_active": true, "kinetic_energy": "As 64%, O 36%", "motion": "shifts AsO₄ groups"}, {"frequency_cm-1": 261, "symmetry": "Au (∥ b)", "relative_intensity": 35, "raman_active": false, "kinetic_energy": "O 74%"}, {"frequency_cm-1": 291, "symmetry": "Bu (⊥ b)", "relative_intensity": 13, "raman_active": false, "kinetic_energy": "Mg 55%, O 25%, Sn 16%"}, {"frequency_cm-1": 325, "symmetry": "Bg", "relative_intensity": null, "raman_active": true, "kinetic_energy": "O 99%", "motion": "turns AsO₄ groups"}, {"frequency_cm-1": 338, "symmetry": "Bu (⊥ b)", "relative_intensity": 7, "raman_active": false, "kinetic_energy": "O 34%, As 32%, Mg 18%"}, {"frequency_cm-1": 344, "symmetry": "Au (∥ b)", "relative_intensity": 4, "raman_active": false, "kinetic_energy": "O 41%, As 41%", "motion": "bends AsO₄ groups"}, {"frequency_cm-1": 356, "symmetry": "Ag", "relative_intensity": null, "raman_active": true, "kinetic_energy": "O 84%, As 16%"}, {"frequency_cm-1": 365, "symmetry": "Bu (⊥ b)", "relative_intensity": 22, "raman_active": false, "kinetic_energy": "O 67%, Mg 25%", "motion": "bends AsO₄ groups"}, {"frequency_cm-1": 365, "symmetry": "Ag", "relative_intensity": null, "raman_active": true, "kinetic_energy": "O 93%", "motion": "bends AsO₄ groups"}, {"frequency_cm-1": 395, "symmetry": "Bg", "relative_intensity": null, "raman_active": true, "kinetic_energy": "O 83%, As 17%", "motion": "bends AsO₄ groups"}, {"frequency_cm-1": 422, "symmetry": "Bg", "relative_intensity": null, "raman_active": true, "kinetic_energy": "O 98%", "motion": "bends AsO₄ groups"}, {"frequency_cm-1": 426, "symmetry": "Ag", "relative_intensity": null, "raman_active": true, "kinetic_energy": "O 91%", "motion": "bends AsO₄ groups"}, {"frequency_cm-1": 436, "symmetry": "Bu (⊥ b)", "relative_intensity": 28, "raman_active": false, "kinetic_energy": "O 79%", "motion": "stretches Sn–O"}, {"frequency_cm-1": 458, "symmetry": "Au (∥ b)", "relative_intensity": 1, "raman_active": false, "kinetic_energy": "O 89%", "motion": "stretches Sn–O"}, {"frequency_cm-1": 464, "symmetry": "Bu (⊥ b)", "relative_intensity": 25, "raman_active": false, "kinetic_energy": "Mg 50%, O 45%", "motion": "stretches Mg–O"}, {"frequency_cm-1": 524, "symmetry": "Bu (⊥ b)", "relative_intensity": 26, "raman_active": false, "kinetic_energy": "O 69%, As 17%", "motion": "bends AsO₄ groups"}, {"frequency_cm-1": 550, "symmetry": "Ag", "relative_intensity": null, "raman_active": true, "kinetic_energy": "O 90%", "motion": "bends AsO₄ groups"}, {"frequency_cm-1": 709, "symmetry": "Bg", "relative_intensity": null, "raman_active": true, "kinetic_energy": "O 85%, As 15%", "motion": "stretches As–O antisymmetrically"}, {"frequency_cm-1": 720, "symmetry": "Au (∥ b)", "relative_intensity": 100, "raman_active": false, "kinetic_energy": "O 84%, As 16%", "motion": "stretches As–O antisymmetrically"}, {"frequency_cm-1": 766, "symmetry": "Ag", "relative_intensity": null, "raman_active": true, "kinetic_energy": "O 86%", "motion": "stretches As–O antisymmetrically"}, {"frequency_cm-1": 792, "symmetry": "Bu (⊥ b)", "relative_intensity": 47, "raman_active": false, "kinetic_energy": "O 90%", "motion": "stretches As–O antisymmetrically"}, {"frequency_cm-1": 861, "symmetry": "Bu (⊥ b)", "relative_intensity": 40, "raman_active": false, "kinetic_energy": "O 91%", "motion": "stretches As–O"}, {"frequency_cm-1": 868, "symmetry": "Ag", "relative_intensity": null, "raman_active": true, "kinetic_energy": "O 96%", "motion": "stretches As–O"}, {"frequency_cm-1": 956, "symmetry": "Bu (⊥ b)", "relative_intensity": 37, "raman_active": false, "kinetic_energy": "O 86%", "motion": "stretches As–O"}, {"frequency_cm-1": 965, "symmetry": "Ag", "relative_intensity": null, "raman_active": true, "kinetic_energy": "O 82%, As 18%", "motion": "stretches As–O antisymmetrically"}]}, "ground_state": {"method": "r²SCAN", "program": "dft", "energy_above_hull_meV_per_atom": 31, "magnetic_order": "none"}, "notes_on_the_results": {"notes": ["The Born charges, as means over directions and each element's atoms, are 2.31 for Mg, 4.28 for Sn, 3.61 for As and −1.73 for O. A line's dipole needn't follow from the mean Born charges, since their principal values run from −2.99 to −1.10 for O."]}, "run_times": {"this_property": ["r²SCAN DFPT Γ-point phonons, permittivity and Born charges with their ground state (12 atoms, 100 k-points, further k-points of its own for the field's response): 50 s on 16 vCPUs (Intel Xeon)."]}}